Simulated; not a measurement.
{"formula": "La6Ag3N2", "space_group": "I4/mmm", "property": "Bader charges", "method": {"name": "r²SCAN, with Bader's analysis of the density", "program": "our DFT code", "known_error": "In our tests on over 100 crystals, our DFT code's and VASP's mean charges of an element differed by 0.01 e in the median, and by about 0.3 e at most, in perchlorates, where our DFT code's match a calculation with all the electrons."}, "notes": ["Sites are numbered by element in the order of the structure's list, and are given only where an element's atoms differ by 0.05 e or more.", "A Bader charge is not an oxidation state: in a salt it's usually smaller, and in an alloy it also counts how the atoms share the space.", "Our own script averages the atoms' charges, and gives any maximum of the density on a bond between two like atoms of a non-metal or metalloid to those atoms.", "Electrons between the atoms, as in an electride, count as an atom's unless the density has a maximum there."], "structure": {"cell": {"a": 4.914, "c": 25.319}, "sites": [["La", "4e", 0, 0, 0.2985], ["La", "8g", 0, 0.5, 0.0863], ["Ag", "2a", 0, 0, 0], ["Ag", "4e", 0, 0, 0.1736], ["N", "4e", 0, 0, 0.3883]], "relaxed_in": "r²SCAN", "starting_structure": "a calculated one from the Alexandria database"}, "values": {"mean_charges_e": {"La": 1.37, "Ag": -1.55, "N": -1.77}, "charges_of_unlike_sites_e": {"Ag1": -1.66, "Ag2": -1.5}, "mean_basin_volumes_Å3": {"La": 26.1, "Ag": 38.7, "N": 16.5}}, "ground_state": {"method": "r²SCAN", "program": "our DFT code", "energy_above_hull_meV_per_atom": 81, "magnetic_order": "none"}, "run_times": {"this_property": ["Our DFT code, r²SCAN single point with Bader charges (11 atoms, 288 k-points): 35 s on 4 vCPUs (AMD EPYC)."]}}